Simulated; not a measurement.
{"subject": "Diffusion of one Ta adatom on Rh(111) under 1.5% of biaxial tension", "series": ["Adatoms on Rh(111) under 1.5% of biaxial tension, in which the adatom changes", "Ta adatoms on Rh(111), under strain, in which the biaxial strain changes"], "substrate": "The cell has Rh₆₄ and one adatom, in 10.85 × 10.85 Å at 60°, and is 22.1 Å high. It was cut from the fcc crystal (a = 3.780 Å in PBEsol), with close-packed rows along x, and its lowest 32 atoms are held. The clean slab was relaxed in each semilocal method, also from one random shake, which found nothing lower by over 0.02 eV. No other reconstruction was tried, whatever the real face does.", "method": {"PBEsol": "Plane-wave PAW in the DFT code, with a cutoff of 420 eV (the middle of a smooth one), 3 × 3 k-points centred on Γ, Gaussian smearing of 0.15 eV extrapolated to zero, and a dipole correction. Sites and saddles were run without spin, unless a test of each found a lower magnetic state. Each site and saddle is converged to 0.03 eV/Å on DFT's own forces, and each saddle's DFT curvature along its path is negative or nearly zero, unless a doubt says otherwise. Forces had an SCF tolerance of 1e-6 eV an atom, which is looser than the default. Each energy had the default, and the program's search for lower electronic states. In a magnetic slab that search keeps the order of the slab's moments.", "r²SCAN+rVV10": "Converged in the same way at its own lattice constant (+0.2%), with a cutoff of 450 eV. Its points began at PBEsol's, and it had no search of its own for other sites or paths.", "RPBE": "Converged in the same way at its own lattice constant (+1.9%), with a cutoff of 420 eV. Its points began at PBEsol's, and it had no search of its own for other sites or paths.", "search": "The learned potential PET-MAD-S v1.6.0, corrected to this case's 12 PBEsol points, proposed the structures. From 6 unlike places it found 2 sites and traced 2 paths between sites, and 4 exchanges with one surface atom, of which DFT followed the lowest if it came within about 0.6 eV of the hops. Every energy here is DFT's, but which sites a saddle joins, and the stability of each point in other directions, rest on that corrected potential. An exchange that DFT didn't follow can still end far below the adatom's lowest site.", "left_out": "The energies have no zero-point or thermal part, and no spin–orbit coupling. The cell is neutral, and the surface has no defects but those named."}, "known_errors": ["No measurement on a strained, capped, alloyed or partly covered metal was compared. Against 87 measured barriers on flat faces, mostly of metals, r²SCAN+rVV10's median error is 26% (0.08 eV), more often too high than too low, which misses our mark of 20%. Between cases that share an adatom or a substrate and differ by over 0.1 eV, it has the right order in 169 of 186 pairs, with a mean error of 47% of the mean difference. The measurements have errors too, and those of different laboratories sometimes differ severalfold. On the 67 that all three have, the median errors are 25% in r²SCAN+rVV10, 26% in PBEsol and 19% in RPBE.", "Against 26 measured adsorption energies of metal atoms, nearly all on metals, r²SCAN+rVV10's median error is 26% (0.53 eV; always guessing the measured median gives 15%), and it binds too strongly in 21. That misses our mark of 10%.", "A harder search from other starts, begun on another potential, was made for 24 random cases of this sort. It changed none of 31 barriers by over 0.03 eV, and 2 more had a value in only one of the searches. Rearranged structures are only met by chance, and it met one over 0.1 eV below the usual search's lowest in 1 of those cases. In one its lowest site was 1.6 eV (20%) higher.", "In 15 random cases on flat metals, two more layers with a finer k-mesh and more vacuum changed barriers by a mean of 0.01 eV (2% of their mean size) and at most 0.03 eV, and adsorption energies by a mean of 0.04 eV (1% or less of their mean size) and at most 0.14 eV. In 1 case the larger cell gave no barrier. In one more the two cells' lowest sites were unlike structures, 2.8 eV apart.", "In 11 random cases on flat metals, a wider cell changed barriers by a mean of 0.01 eV (3% of their mean size) and at most 0.07 eV, and adsorption energies by a mean of 0.04 eV (1% of their mean size) and at most 0.11 eV. In one more the two cells' lowest sites were unlike structures, 1.1 eV apart."], "meanings": "An adsorption energy is from the clean slab and the free atom, and is negative where the atom binds. A barrier for hopping is the highest saddle on the lowest route that was found from the adatom's lowest site to a copy of it, less that site's energy. A structure counts as rearranged, and not as a site, if an atom of the slab has left its place, or if the adatom lies over 2 Å below where it would touch the slab from above (by covalent radii).", "doubts": ["Some of these results are doubtful; see the notes after them."], "energies_eV": {"barrier for hopping, in the easiest direction": {"PBEsol": 0.417, "r²SCAN+rVV10": 0.423, "RPBE": 0.385}, "adsorption energy": {"PBEsol": -8.854, "r²SCAN+rVV10": -8.218, "RPBE": -7.387}}, "agreement_between_methods": ["The barrier for hopping spans 0.038 eV among these 3 methods, or 9% of their mean size.", "The adsorption energy spans 1.467 eV among these 3 methods, or 18% of their mean size.", "They agree on the sign of each energy that more than one of them gives."], "rates_per_second": {"about": "At 25, 100, 250 and 400 °C, for crossing one copy of that saddle from the site that its barrier counts from, by transition-state theory with no tunnelling or recrossing. Every method takes PBEsol's prefactors, which treat the adatom alone, on a held slab, as a quantum harmonic oscillator. The prefactors haven't been checked against measurements, and an error of 0.1 eV in a barrier changes a rate 49-fold at 25 °C and 5.6-fold at 400 °C.", "hopping, in the easiest direction": {"prefactor": "2.3e12, 2.3e12, 2.3e12, 2.3e12 (from vibrations of 3.0, 3.0 and 5.7 THz at the site, and 3.9 and 5.6 THz across the saddle)", "PBEsol": "2.1e5, 5.4e6, 2.2e8, 1.7e9", "r²SCAN+rVV10": "1.6e5, 4.5e6, 1.9e8, 1.6e9", "RPBE": "7.2e5, 1.5e7, 4.5e8, 3.0e9", "fastest_over_slowest": "4.4, 3.3, 2.3, 1.9"}}, "routes_in_PBEsol": {"barrier for hopping, in the easiest direction": "Routes of this height span the whole plane. On the corrected potential one of them has 2 moves, of 1.6 and 1.6 Å, and advances by (-2.7, 0.0) Å."}, "sites_and_saddles_in_PBEsol": {"lowest site": {"place": "an hcp hollow (above an atom of the second layer)", "nearest_neighbours_A": "3 Rh at 2.33", "height_over_the_clean_slab's_outermost_atom_A": 1.68, "most_displaced_atom_of_the_slab": "Rh, by 0.15 Å", "adatom's_Bader_charge_e": 1.04, "adatom's_Hirshfeld_moment_muB": 0.0, "change_in_the_work_function_eV": -0.84, "atoms_around_the_adatom_A": "Ta 0.00 0.00 0.00; Rh 0.00 -1.69 -1.59; Rh 1.47 0.85 -1.59; Rh -1.47 0.85 -1.59; Rh 2.74 -1.58 -1.65; Rh -2.74 -1.58 -1.65; Rh 0.00 3.16 -1.65; Rh 0.00 0.00 -3.79"}, "saddle of the hop": {"energy_over_the_lowest_site_eV": 0.417, "place": "a bridge", "nearest_neighbours_A": "2 Rh at 2.26, 1 Rh at 2.62", "height_over_the_clean_slab's_outermost_atom_A": 1.65, "most_displaced_atom_of_the_slab": "Rh, by 0.21 Å", "adatom's_Bader_charge_e": 1.03, "adatom's_Hirshfeld_moment_muB": 0.0, "change_in_the_work_function_eV": -0.8, "adatom's_rough_share_of_the_motion_along_the_path": 0.89, "atoms_around_the_adatom_A": "Ta 0.00 0.00 0.00; Rh 0.67 1.42 -1.63; Rh -0.89 -1.29 -1.63; Rh 1.87 -1.08 -1.49; Rh -2.12 1.23 -1.55; Rh -0.80 0.46 -3.76; Rh 0.56 -3.51 -1.64; Rh 3.32 1.27 -1.64; Rh -3.56 -1.12 -1.65; Rh -0.81 3.64 -1.65"}, "other site 1": {"energy_over_the_lowest_site_eV": 0.252, "place": "an fcc hollow (above no atom of the second layer)", "nearest_neighbours_A": "3 Rh at 2.32", "height_over_the_clean_slab's_outermost_atom_A": 1.71, "most_displaced_atom_of_the_slab": "Rh, by 0.17 Å", "adatom's_Bader_charge_e": 1.04, "adatom's_Hirshfeld_moment_muB": 0.0, "change_in_the_work_function_eV": -0.82, "atoms_around_the_adatom_A": "Ta 0.00 0.00 0.00; Rh -1.46 -0.84 -1.59; Rh 0.00 1.68 -1.59; Rh 1.46 -0.84 -1.59; Rh -2.75 1.59 -1.69; Rh 0.00 -3.17 -1.69; Rh 2.75 1.59 -1.69; Rh 1.35 0.78 -3.83; Rh -1.35 0.78 -3.83; Rh 0.00 -1.56 -3.83"}}, "clean_surface": {"work_function_eV": {"PBEsol": 5.25, "r²SCAN+rVV10": 5.15, "RPBE": 4.92}, "top_layer's_d_band_centre_from_the_Fermi_level_eV": {"PBEsol": {"Rh": -1.77}}, "largest_Hirshfeld_moment_of_an_atom_muB": {"PBEsol": 0.0, "r²SCAN+rVV10": 0.61, "RPBE": 0.0}}, "free_atom": {"moment_muB": {"PBEsol": 3.0, "r²SCAN+rVV10": 3.0, "RPBE": 3.0}}, "notes_on_the_results": {"doubts": ["The clean slab is magnetic in r²SCAN+rVV10 (up to 0.61 μB on an atom), but not in PBEsol and RPBE. That magnetism may be an error of the functional, which its values then carry."]}, "run_times": ["r²SCAN+rVV10 relaxation of a bulk metal in the DFT code (1 atoms): 9 s on 8 vCPUs (AMD EPYC).", "r²SCAN+rVV10 relaxation of a clean slab (64 atoms): 1,048 s on 16 vCPUs (AMD EPYC).", "PBEsol relaxation of a bulk metal in the DFT code (1 atoms): 8 s on 8 vCPUs (AMD EPYC).", "PBEsol relaxation of a clean slab, 2 runs (64 atoms): 45 to 231 s each on 16 vCPUs (AMD EPYC).", "search for sites and paths on the learned potential PET-MAD-S v1.6.0 (65 atoms): 132 s on 8 vCPUs (Intel Xeon).", "PBEsol single points that steer the search in the DFT code, 2 runs (65 atoms): 13 to 14 s each on one H100.", "search for sites and paths on the learned potential PET-MAD-S v1.6.0, corrected to the DFT points so far, 2 runs (65 atoms): 110 to 140 s each on 8 vCPUs (Intel Xeon).", "PBEsol points that settle a minimum, and its search for lower states, in the DFT code, 2 runs (65 atoms): 32 s each on one H100.", "PBEsol points that settle a saddle, and its search for lower states, in the DFT code (65 atoms): 36 s on one H100.", "PBEsol single point of a clean slab, with the search for lower states, in the DFT code (64 atoms): 349 s on 16 vCPUs (AMD EPYC).", "PBEsol states of a free atom in the DFT code (1 atoms): 16 s on 8 vCPUs (AMD EPYC).", "PBEsol single points for the adatom's vibrations in the DFT code, 2 runs (65 atoms): 18 to 20 s each on one H100.", "r²SCAN+rVV10 single point of a clean slab, with the search for lower states, in the DFT code (64 atoms): 357 s on 16 vCPUs (AMD EPYC).", "r²SCAN+rVV10 states of a free atom in the DFT code (1 atoms): 49 s on 8 vCPUs (AMD EPYC).", "r²SCAN+rVV10 points that settle a minimum, and its search for lower states, in the DFT code, 2 runs (65 atoms): 47 to 56 s each on one H100.", "r²SCAN+rVV10 points that settle a saddle, and its search for lower states, in the DFT code (65 atoms): 51 s on one H100.", "RPBE relaxation of a bulk metal in the DFT code (1 atoms): 8 s on 8 vCPUs (AMD EPYC).", "RPBE relaxation of a clean slab, 2 runs (64 atoms): 99 to 370 s each on 16 vCPUs (AMD EPYC, Intel Xeon).", "RPBE single point of a clean slab, with the search for lower states, in the DFT code (64 atoms): 243 s on 16 vCPUs (AMD EPYC).", "RPBE states of a free atom in the DFT code (1 atoms): 17 s on 8 vCPUs (AMD EPYC).", "RPBE points that settle a minimum, and its search for lower states, in the DFT code, 2 runs (65 atoms): 40 to 44 s each on one H100.", "RPBE points that settle a saddle, and its search for lower states, in the DFT code (65 atoms): 49 s on one H100."]}